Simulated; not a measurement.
{"series": "Loss of X from WX6 as a radical, in the gas", "what_changes": "the ligand X", "about": "These values are gathered from the members' own records, and the series may have further members that aren't given here. A pair of members is compared in the methods that have both. The methods disagree on it if two put it in opposite orders, each by more than any stated margin, and it's otherwise too close to tell if one is within that margin. Signs are counted likewise. A percentage is null where the mean size is within the margin. Agreement between methods doesn't show that they're right.", "quantities": [{"quantity": "the reaction's enthalpy at 298 K, in kJ/mol", "methods_and_checks": ["Single points, in Gaussian bases, on PBE0-D3(BJ) structures, with shared vibrational and spin–orbit terms. CCSD(T) is in a triple-zeta basis, with MP2's correction to quadruple zeta. A member may never have been made. The check that follows covers only the members that are marked as within it. On 30 measured transition metals' bond enthalpies (nearly all to F, Cl or methyl, and none of them to Zr or Hf), ωB97M-V is off by a mean of 18 kJ/mol (4.8%), and passes the marks that were set beforehand."]}, {"quantity": "the length of the bond that breaks, in Å", "methods_and_checks": ["Relaxed in PBE0-D3(BJ), in the DFT code. On 33 measured gas-phase bond lengths, PBE0-D3(BJ) is off by a mean of 0.009 Å (0.5%), and passes the marks that were set beforehand."], "members": [{"member": "WH6 (X = H)", "PBE0-D3(BJ)": 1.7}, {"member": "WMe6 (X = Me)", "PBE0-D3(BJ)": 2.168}, {"member": "WEt6 (X = Et)", "PBE0-D3(BJ)": 2.204}, {"member": "WF6 (X = F)", "PBE0-D3(BJ)": 1.831}, {"member": "WCl6 (X = Cl)", "PBE0-D3(BJ)": 2.283}, {"member": "WBr6 (X = Br)", "PBE0-D3(BJ)": 2.446}, {"member": "WI6 (X = I)", "PBE0-D3(BJ)": 2.679}, {"member": "W(NH2)6 (X = NH2, amido)", "PBE0-D3(BJ)": 1.988}, {"member": "W(NMe2)6 (X = NMe2, dimethylamido)", "PBE0-D3(BJ)": 2.021}, {"member": "W(NEtMe)6 (X = NEtMe, ethylmethylamido)", "PBE0-D3(BJ)": 2.031}, {"member": "W(NEt2)6 (X = NEt2, diethylamido)", "PBE0-D3(BJ)": 2.047}, {"member": "W(OH)6 (X = OH, hydroxo)", "PBE0-D3(BJ)": 1.937}, {"member": "W(OMe)6 (X = OMe, methoxo)", "PBE0-D3(BJ)": 1.907}, {"member": "W(OEt)6 (X = OEt, ethoxo)", "PBE0-D3(BJ)": 1.93}, {"member": "W(OiPr)6 (X = OiPr, isopropoxo)", "PBE0-D3(BJ)": 1.917}, {"member": "W(OtBu)6 (X = OtBu, tert-butoxo)", "PBE0-D3(BJ)": 1.901}]}]}